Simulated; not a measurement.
{"formula": "MgB2", "space_group": "P6/mmm", "property": "the elastic constants, and the bulk, shear and Young's moduli, in HSE06+D3", "method": {"name": "small strains in HSE06, starting from the crystal as relaxed in HSE06+D3", "program": "dft", "run_in": "HSE06+D3", "as_run": ["The DFT code strained the relaxed crystal in HSE06+D3. Its stresses are corrected for a coarse k-mesh by runs of r²SCAN+rVV10. r²SCAN has next to no gap there, so that correction is rough."], "in_general": "The crystal is relaxed in HSE06, with D3 dispersion if its ground state is in HSE06+D3 or has layers, chains or molecules, and strained slightly along each independent direction, in its magnetic order. Each cell's atoms are relaxed on a coarse k-mesh, and r²SCAN's change of stress on a fine one corrects for that, except in magnetic, correlated or nearly gapless insulators. The moduli are Hill's means at 0 K. The DFT code relaxes the crystal and each strained cell's atoms, and gives the stresses. Our own scripts combine them and fit the constants."}, "caution": "Some of these results are doubtful; see the notes after them.", "values": {"bulk_modulus_in_HSE06+D3_in_GPa": 163, "shear_modulus_in_HSE06+D3_in_GPa": 139, "Young's_modulus_in_HSE06+D3_in_GPa": 325}, "structure": {"cell": {"a": 3.041, "c": 3.433}, "sites": [["Mg", "1a", 0, 0, 0], ["B", "2d", "1/3", "2/3", 0.5]], "relaxed_in": "HSE06+D3", "starting_structure": "a measured one from the Crystallography Open Database"}, "notes_on_the_results": {"notes": ["The DFT code strained the relaxed crystal in HSE06+D3. Its stresses are corrected for a coarse k-mesh by runs of r²SCAN+rVV10. r²SCAN has next to no gap there, so that correction is rough.", "Elastic constants in GPa (atoms relaxed under strains of about 2%, x along a and y in the plane of a and b): C₁₁ = 468, C₁₂ = 64.5, C₁₃ = 37.2, C₃₃ = 298, C₄₄ = 89.0.", "A polycrystal, by Hill's mean: bulk modulus 163 GPa, shear modulus 139 GPa, Young's modulus 325 GPa, Poisson's ratio 0.17.", "With 1,210 k-points on the coarse mesh in place of 900, the bulk and shear moduli are 163 and 137 GPa, and single strains' stiffnesses move by up to 12%.", "Held at the hybrid's lattice and not its own, and with its atoms relaxed, r²SCAN+rVV10 gives a bulk modulus of 175 GPa and a shear modulus of 143 GPa."], "on_the_method": {"caveats": ["With 1,210 k-points on the coarse mesh in place of 900, the bulk and shear moduli are 163 and 137 GPa, and single strains' stiffnesses move by up to 12%."]}}, "run_times": {"this_calculation": ["r²SCAN+rVV10 relaxation in a fixed cell for the elastic constants, 5 runs (3 atoms, 12,096 k-points): from 2 s (1 step) to 26 s (5 steps) on 16 vCPUs (AMD EPYC), summing to 50 s.", "HSE06+D3 relaxation in a fixed cell for the elastic constants, 4 runs (3 atoms, 900 k-points): from 22 s (1 step) to 4.7 min (5 steps) on 16 vCPUs (Intel Xeon), summing to 7.0 min.", "r²SCAN+rVV10 single point for the elastic constants, 10 runs (3 atoms): from 1 s (900 k-points) to 4 s (1,210 k-points) on 4 vCPUs (Intel Xeon), summing to 27 s.", "r²SCAN+rVV10 single point for the elastic constants, 2 runs (3 atoms, 12,096 k-points): 8 to 26 s each on 16 vCPUs (Intel Xeon).", "HSE06+D3 single point for the elastic constants, 4 runs (3 atoms, 1,210 k-points): 12 to 58 s each on 16 vCPUs, summing to 2.1 min.", "Together these used 2.8 vCPU-hours."]}}